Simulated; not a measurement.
{"material": "amorphous Pd₄₀Cu₂₀Ni₂₀P₂₀", "nominal_atomic_percent": {"Cu": 20.0, "Ni": 20.0, "P": 20.0, "Pd": 40.0}, "how_its_cells_were_made": "The learned potential PET-MAD-S 1.6 cooled 6 melts of about 100 atoms (starting temperature 1600 to 1700 K) at 18 K/ps, with its pressure corrected to DFT's, to 45% of their starting temperature, and then to 300 K in a few ps. VASP, in r²SCAN at one k-point, without spin, then relaxed each glass's atoms and volume at 0 K. So fast a quench leaves more disorder than a real glass has, and the composition may really crystallise or unmix.", "cell": "Number 3 of 6. One cell's values scatter about the glass's.", "atoms_in_the_cell": {"Cu": 20, "Ni": 20, "P": 20, "Pd": 40}, "structure": {"method": "A learned potential's quench, relaxed in r²SCAN by VASP.", "cubic_cell_side_angstrom": 10.979, "positions_angstrom": {"Cu": [[8.65, 10.19, 2.08], [3.47, 3.31, 7.5], [9.16, 7.57, 6.66], [9.23, 3.72, 9.96], [9.46, 6.0, 8.62], [0.44, 3.44, 0.1], [10.96, 0.48, 2.71], [10.27, 1.5, 9.35], [4.5, 7.1, 2.57], [7.88, 7.98, 4.47], [4.66, 2.65, 5.26], [8.57, 10.68, 10.44], [1.72, 1.71, 8.54], [2.86, 3.28, 10.06], [10.39, 1.74, 4.8], [0.25, 7.73, 4.67], [9.4, 6.14, 4.54], [0.25, 2.83, 2.45], [1.97, 9.36, 7.72], [7.43, 3.18, 5.22]], "Ni": [[8.2, 5.17, 6.58], [2.03, 9.88, 1.62], [7.03, 6.8, 8.18], [5.62, 0.42, 5.93], [1.25, 8.54, 10.29], [1.2, 6.04, 10.79], [3.8, 7.76, 6.87], [2.58, 3.16, 1.61], [10.89, 5.79, 6.49], [6.93, 7.6, 2.22], [8.54, 1.41, 3.2], [0.85, 6.89, 8.47], [8.2, 0.77, 5.74], [6.17, 2.93, 3.06], [5.35, 7.84, 4.82], [2.4, 5.52, 7.02], [5.9, 5.31, 1.58], [3.21, 7.56, 9.35], [8.4, 0.18, 8.09], [4.56, 9.95, 7.79]], "P": [[2.5, 5.39, 9.17], [0.89, 10.62, 9.37], [9.21, 9.86, 6.63], [3.12, 8.15, 0.5], [1.27, 4.91, 1.74], [4.8, 3.44, 1.45], [6.3, 0.61, 7.99], [6.7, 1.2, 4.21], [0.41, 9.19, 2.91], [9.9, 4.03, 5.58], [2.81, 4.15, 5.37], [6.73, 6.77, 6.06], [7.98, 5.64, 2.07], [5.26, 8.04, 8.61], [1.52, 7.47, 6.48], [10.48, 7.24, 10.24], [7.42, 4.54, 8.54], [6.85, 9.4, 1.0], [2.45, 0.98, 2.22], [4.31, 9.62, 5.68]], "Pd": [[2.12, 2.15, 4.17], [1.72, 7.25, 2.17], [1.34, 1.11, 0.15], [5.53, 3.62, 10.31], [8.48, 8.14, 10.9], [0.81, 4.89, 4.04], [7.5, 5.67, 10.52], [10.15, 9.12, 8.7], [2.84, 6.69, 4.69], [6.14, 2.98, 7.44], [4.76, 5.57, 8.7], [9.1, 2.81, 7.41], [3.37, 9.17, 3.72], [1.26, 10.43, 4.76], [0.51, 4.2, 8.73], [7.71, 3.44, 1.13], [4.93, 5.24, 6.03], [9.64, 7.7, 2.5], [4.18, 1.37, 0.63], [3.51, 5.43, 0.64], [4.37, 1.4, 8.92], [6.52, 9.93, 3.62], [6.79, 5.52, 4.05], [4.65, 9.66, 1.42], [9.57, 9.9, 4.4], [6.96, 9.18, 6.72], [9.57, 1.62, 0.83], [6.13, 10.04, 9.82], [10.64, 9.89, 0.63], [0.96, 3.04, 6.4], [7.47, 1.86, 9.72], [6.78, 0.78, 1.27], [9.15, 3.89, 3.38], [4.08, 4.53, 3.44], [9.97, 5.41, 0.95], [5.44, 7.46, 10.91], [3.0, 0.69, 6.46], [3.17, 10.22, 10.02], [4.45, 0.76, 3.44], [10.97, 0.36, 7.05]]}}, "density": {"method": "The volume that VASP's r²SCAN gave after the learned potential's quench.", "known_error": "Against 31 measured amorphous metals it was 3% high on average, and its root-mean-square error in a change was 9%.", "g_per_cm3": 9.19}, "resistivity": {"method": "Calculated by the Kubo–Greenwood formula, in r²SCAN without spin, by our plane-wave PAW DFT code, at 500 eV on a shifted 3×3×3 mesh. The formula's delta function is broadened to a half-width of 0.1 eV at 1/e of its height. The conductivity is averaged over the axes. The structure is VASP's relaxed one, with no thermal motion, so the temperature enters only by the Fermi function. Spin–orbit coupling, localisation beyond the cell, and a real sample's impurities, voids and surfaces are left out.", "known_error": "It narrowly missed our bar on 93 measured amorphous metals with under 40% of Mn, Fe and Co. It was about 10% low on average, and the root-mean-square error of the logarithm was 26% (32% among films), against 53% for one constant. By a split made afterwards, the 71 that are based on transition metals give 21% against 28%, with 83% of clearly different pairs in the right order, where our bar is 85%. All ten that measure over 300 µΩ cm came out at 0.4 to 0.7 of that. Only one of the 93 held nitrogen, and none was a boride or phosphide of an early transition metal.", "cautions": ["Some of these results are doubtful; see the notes after them."], "at_300_k_microohm_cm": 130.0, "at_other_broadenings_microohm_cm": {"0.05 eV": 128.0, "0.2 eV": 139.0, "0.4 eV": 150.0}, "notes_on_the_results": {"cautions": ["In this cell, the program found no broadening at which the conductivity is level at 300 K.", "Among the checked alloys that were calculated at 100 to 200 µΩ cm, one constant did as well as this method (22%), so a small difference from another such alloy may not be real."]}}, "density_of_states": {"method": "Our sums over the same levels, in r²SCAN without spin, by our plane-wave PAW DFT code, each broadened by exp(−x²/s²) with s = 0.15 eV, and counting both spins.", "known_error": "It wasn't checked against measurements. A measured Sommerfeld coefficient is larger than the bare one, by the electrons' coupling to vibrations and spins.", "at_the_fermi_level_per_ev_and_atom": 0.45}, "run_times": ["r²SCAN ground state and Kubo–Greenwood sums in our DFT code (100 atoms): 211 s on 16 vCPUs (AMD EPYC)."]}